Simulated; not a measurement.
{"material": "amorphous SiO₂/largely crystalline HfO₂ with an oxide layer of 50% Ca and 50% Pb", "family": "dipole layers between amorphous silica and largely crystalline hafnia", "design": {"dopant": "Ca", "codopant": "Pb", "share": 50}, "added_cations_1e14_per_cm2": {"Ca": 3.63, "Pb": 3.63}, "method": "Learned potentials made this structure. NEP89 quenched the two films, and PET-MAD relaxed them, and then, with every mass set to 25 u, melted the middle of the stack at 5000 K, held it at 3200 K for 4.5 ps, cooled it to 1400 K in 9 ps and then to 100 K, and relaxed it. r²SCAN at 500 eV (PAW, Γ point, dipole correction) then relaxed it for up to 12 steps, towards 0.12 eV/Å. Atoms tagged 0 stayed where the potentials put them, and those tagged 2 moved as one body. The undoped stacks' and crystalline oxides' values were calculated beforehand in the DFT code, with the same PAW files. A threshold shift is the vacuum step of a blank, which is the same stack with a layer of HfO₂, less this stack's.", "check_against_measurements": "This method missed its check: for six elements, differences between mean shifts were 0.32 V off, where 0.25 was allowed and predicting no change gives 0.44. That supports a large change's direction, and not its size. The other quantities are unchecked. No measured shift was compared for Ca. No measured shift was compared for Pb.", "limits": "There is no silicon channel, gate metal or fixed charge, and the layer was put at the interface by hand. The potentials have no explicit long-range electrostatics. PET-MAD's energies favour large dipoles more than r²SCAN's do, so it probably exaggerates differences between layers. The slab's free faces can set its gap. The melt's height is fixed by an assumed volume for each oxide, which the added thickness mostly repeats.", "note": "This is one small glass. Its step scatters from glass to glass by 0.6 to 1.2 V, depending on the layer, so only the mean of many is a prediction. A state's shares are as the DFT code divides it among the atoms, and another division would give other shares.", "zero_of_the_shifts": "The blank only adds HfO₂ to HfO₂, which should shift nothing, yet its vacuum step lies 0.26 ± 0.05 V from that of the stack with no layer, for an unknown cause. So the zero of these shifts is unsure by about that much, and those from the blank were mostly more negative than the measured ones.", "threshold_shift_of_all_cells_V": {"mean": -0.841, "standard_error": 0.073, "cells": 128, "mean_from_the_stack_with_no_layer": -0.576}, "r2SCAN": {"vacuum_step_hafnia_less_silica_eV": -1.167, "slab_gap_eV": 4.005, "highest_filled_state_shares": {"Si": 0.0, "O": 0.94, "Hf": 0.05, "Ca": 0.01, "Pb": 0.0}, "lowest_empty_state_shares": {"Si": 0.02, "O": 0.45, "Hf": 0.07, "Ca": 0.03, "Pb": 0.42}, "threshold_shift_V": 0.205, "largest_force_left_eV_per_angstrom": 0.099, "dopants": {"Ca": {"effective_coordination_number": 5.56, "oxygen_bond_angstrom": 2.359, "share_of_its_oxygens_on_Si": 0.43, "share_of_its_oxygens_on_Hf": 0.7}, "Pb": {"effective_coordination_number": 3.42, "oxygen_bond_angstrom": 2.365, "share_of_its_oxygens_on_Si": 0.43, "share_of_its_oxygens_on_Hf": 0.64}}, "Si_O_Si_bridges": 43, "oxygens_on_one_Si": 10, "O_O_bonds": 0}, "structure_from_the_learned_potentials": {"cell_angstrom": [10.5, 10.5, 29.0], "elements": "Si O Si O O Si Si O Si O O O O Si O Si O O O O Si O Si O O Si Si Si O O O O Si O O Si O O O Si O O O Si O Si O O O O O O O Si Si O O O O O O O Si Si Si O Si O O Si O O Hf Hf Hf Hf Hf O O O Hf Hf O Hf Hf O O O O O O Hf O O O O O O Hf Hf O Hf O O O O O O Hf O O O Hf O Hf O Hf Hf O O O O O Hf O Hf O O O O O Hf Hf O Hf Hf O O O O O O O O O Ca Pb O O O Pb O Ca Ca Pb Ca O Pb O O", "tags": "1111001010010000000001011110000101010010101000101011001100011111111100112221222221112211211212121111121211121212221211212212121212211221211121221111111111111111", "positions_angstrom": [[7.136, 4.775, 9.055], [6.176, 5.569, 17.869], [0.752, 1.584, 11.354], [10.006, 0.751, 12.111], [0.617, 8.298, 5.712], [5.634, 7.336, 8.393], [6.364, 5.317, 16.202], [6.863, 6.361, 8.842], [9.739, 7.717, 10.907], [8.092, 10.269, 7.788], [0.619, 5.64, 5.848], [4.941, 7.914, 9.704], [3.835, 1.949, 5.222], [0.667, 4.243, 6.678], [4.625, 6.351, 7.567], [8.202, 0.136, 6.194], [4.425, 3.103, 7.463], [7.179, 9.641, 5.382], [0.771, 4.534, 8.276], [8.822, 2.155, 8.422], [4.677, 1.736, 8.302], [5.82, 4.159, 9.735], [8.435, 2.931, 7.056], [2.586, 9.114, 9.858], [5.91, 6.739, 15.576], [2.78, 5.697, 11.424], [4.846, 3.372, 10.745], [1.352, 7.004, 6.308], [7.817, 1.752, 6.071], [5.42, 7.312, 5.22], [9.778, 3.491, 6.356], [0.011, 8.956, 10.214], [3.579, 0.453, 5.865], [8.258, 2.67, 12.062], [2.006, 3.444, 6.245], [3.82, 8.474, 10.73], [9.753, 10.49, 5.714], [1.272, 7.04, 7.941], [5.491, 2.667, 12.014], [5.799, 8.831, 5.787], [4.576, 9.494, 11.719], [2.869, 7.014, 5.759], [1.958, 1.667, 12.353], [7.788, 0.97, 8.837], [6.238, 1.427, 8.626], [0.658, 9.84, 6.21], [8.358, 4.432, 10.076], [2.009, 0.063, 5.655], [10.082, 6.445, 9.898], [0.725, 9.852, 7.819], [8.005, 0.572, 10.368], [8.196, 8.046, 11.112], [3.978, 0.544, 7.443], [3.627, 3.347, 6.068], [0.189, 5.885, 13.048], [1.104, 0.801, 9.96], [5.976, 8.555, 7.38], [4.214, 4.76, 5.469], [7.401, 4.099, 7.579], [1.702, 5.412, 12.601], [10.431, 7.348, 12.37], [4.121, 2.162, 9.822], [9.202, 3.801, 11.305], [0.862, 5.952, 9.048], [8.424, 1.027, 11.861], [3.832, 4.493, 11.374], [1.136, 9.78, 9.414], [9.536, 4.909, 12.428], [4.566, 9.791, 5.304], [4.319, 6.324, 5.964], [0.053, 3.014, 10.887], [2.128, 5.798, 9.987], [6.895, 4.424, 22.248], [9.483, 2.671, 23.346], [4.232, 9.673, 23.339], [0.219, 2.815, 19.569], [9.485, 9.67, 23.344], [8.336, 0.924, 23.772], [5.486, 6.172, 21.763], [2.764, 6.173, 21.959], [1.649, 4.424, 22.25], [5.293, 5.987, 19.705], [1.394, 0.913, 20.138], [0.45, 4.369, 16.023], [9.482, 6.169, 23.346], [5.526, 4.426, 23.723], [8.824, 6.408, 18.705], [1.413, 4.493, 20.123], [0.276, 7.926, 23.712], [3.667, 6.714, 18.843], [6.714, 0.849, 20.086], [1.649, 7.924, 22.243], [9.38, 4.294, 20.045], [8.334, 4.424, 23.774], [1.25, 9.808, 18.053], [0.275, 4.419, 23.72], [6.254, 7.917, 19.929], [8.856, 9.385, 18.634], [2.299, 7.919, 18.026], [3.893, 2.68, 15.922], [4.821, 1.544, 14.583], [6.898, 7.919, 22.244], [2.94, 7.921, 16.147], [2.762, 2.676, 21.962], [4.191, 1.04, 19.816], [4.279, 4.282, 19.915], [7.921, 4.896, 16.262], [0.237, 2.666, 21.764], [5.49, 2.69, 19.585], [8.016, 6.17, 21.952], [3.03, 0.848, 16.407], [5.483, 2.682, 21.763], [6.899, 0.924, 22.244], [2.762, 9.674, 21.951], [10.498, 9.851, 19.612], [5.525, 0.925, 23.711], [7.94, 0.747, 18.073], [5.375, 9.814, 19.632], [8.336, 7.916, 23.772], [9.957, 3.841, 17.722], [8.011, 2.675, 21.958], [3.085, 7.927, 23.77], [9.503, 1.223, 19.303], [4.232, 2.675, 23.349], [1.009, 7.932, 19.958], [1.646, 0.923, 22.245], [6.317, 9.958, 17.807], [3.085, 0.922, 23.77], [1.126, 6.191, 17.857], [0.234, 9.675, 21.759], [5.526, 7.924, 23.715], [2.696, 0.881, 18.442], [8.105, 4.484, 18.405], [3.085, 4.427, 23.78], [4.234, 6.174, 23.348], [0.05, 6.018, 19.621], [5.485, 9.669, 21.756], [0.091, 2.83, 15.008], [4.356, 2.651, 17.82], [6.764, 4.45, 20.118], [0.241, 6.169, 21.766], [8.541, 0.885, 16.246], [0.276, 0.919, 23.718], [8.008, 9.671, 21.962], [7.481, 0.353, 12.966], [2.793, 4.546, 18.352], [10.411, 0.694, 15.102], [3.764, 9.42, 18.441], [5.443, 4.116, 15.542], [1.639, 2.556, 18.134], [6.755, 8.67, 12.614], [2.529, 4.252, 15.944], [6.699, 2.541, 13.939], [4.007, 1.039, 12.431], [4.592, 9.767, 15.983], [7.464, 7.866, 17.801], [0.165, 5.82, 14.654], [3.676, 6.322, 14.805], [3.421, 7.179, 11.693], [7.096, 2.654, 18.226]]}, "structure_after_r2SCAN": {"cell_angstrom": [10.5, 10.5, 29.0], "elements": "Si O Si O O Si Si O Si O O O O Si O Si O O O O Si O Si O O Si Si Si O O O O Si O O Si O O O Si O O O Si O Si O O O O O O O Si Si O O O O O O O Si Si Si O Si O O Si O O Hf Hf Hf Hf Hf O O O Hf Hf O Hf Hf O O O O O O Hf O O O O O O Hf Hf O Hf O O O O O O Hf O O O Hf O Hf O Hf Hf O O O O O Hf O Hf O O O O O Hf Hf O Hf Hf O O O O O O O O O Ca Pb O O O Pb O Ca Ca Pb Ca O Pb O O", "tags": "1111001010010000000001011110000101010010101000101011001100011111111100112221222221112211211212121111121211121212221211212212121212211221211121221111111111111111", "positions_angstrom": [[7.104, 4.771, 9.041], [5.704, 5.376, 17.403], [0.759, 1.593, 11.379], [10.013, 0.72, 12.078], [0.617, 8.298, 5.712], [5.634, 7.336, 8.393], [5.864, 5.11, 15.744], [6.863, 6.361, 8.842], [9.666, 7.729, 10.827], [8.092, 10.269, 7.788], [0.619, 5.64, 5.848], [4.908, 7.876, 9.7], [3.835, 1.949, 5.222], [0.667, 4.243, 6.678], [4.625, 6.351, 7.567], [8.202, 0.136, 6.194], [4.425, 3.103, 7.463], [7.179, 9.641, 5.382], [0.771, 4.534, 8.276], [8.822, 2.155, 8.422], [4.677, 1.736, 8.302], [5.778, 4.192, 9.741], [8.435, 2.931, 7.056], [2.555, 9.072, 9.877], [5.614, 6.586, 15.152], [2.724, 5.649, 11.362], [4.848, 3.372, 10.764], [1.352, 7.004, 6.308], [7.817, 1.752, 6.071], [5.42, 7.312, 5.22], [9.778, 3.491, 6.356], [-0.039, 8.969, 10.171], [3.579, 0.453, 5.865], [8.208, 2.599, 11.98], [2.006, 3.444, 6.245], [3.788, 8.411, 10.731], [9.753, 10.49, 5.714], [1.272, 7.04, 7.941], [5.498, 2.644, 12.007], [5.799, 8.831, 5.787], [4.568, 9.404, 11.724], [2.869, 7.014, 5.759], [1.952, 1.724, 12.403], [7.788, 0.97, 8.837], [6.238, 1.427, 8.626], [0.658, 9.84, 6.21], [8.341, 4.38, 10.001], [2.009, 0.063, 5.655], [10.087, 6.435, 9.879], [0.725, 9.852, 7.819], [8.003, 0.503, 10.341], [8.114, 8.026, 10.981], [3.978, 0.544, 7.443], [3.627, 3.347, 6.068], [0.02, 5.88, 12.91], [1.158, 0.786, 10.003], [5.976, 8.555, 7.38], [4.214, 4.76, 5.469], [7.401, 4.099, 7.579], [1.531, 5.388, 12.442], [10.306, 7.376, 12.314], [4.12, 2.148, 9.825], [9.136, 3.733, 11.244], [0.863, 5.949, 9.031], [8.424, 0.978, 11.822], [3.769, 4.441, 11.399], [1.124, 9.776, 9.416], [9.381, 4.925, 12.287], [4.566, 9.791, 5.304], [4.319, 6.324, 5.964], [0.035, 2.996, 10.883], [2.182, 5.784, 9.894], [6.297, 4.169, 21.75], [8.884, 2.416, 22.848], [3.634, 9.418, 22.841], [-0.369, 2.555, 19.082], [8.886, 9.416, 22.846], [7.737, 0.669, 23.274], [4.888, 5.917, 21.265], [2.166, 5.918, 21.46], [1.05, 4.169, 21.752], [4.74, 5.752, 19.21], [0.822, 0.662, 19.626], [-0.029, 4.106, 15.666], [8.883, 5.915, 22.847], [4.928, 4.172, 23.224], [8.278, 6.14, 18.162], [0.835, 4.219, 19.626], [-0.322, 7.671, 23.214], [3.138, 6.458, 18.302], [6.129, 0.585, 19.591], [1.05, 7.669, 21.744], [8.784, 4.04, 19.59], [7.736, 4.169, 23.276], [0.668, 9.565, 17.54], [-0.323, 4.164, 23.222], [5.691, 7.671, 19.449], [8.311, 9.155, 18.058], [1.727, 7.667, 17.538], [3.391, 2.396, 15.435], [4.65, 1.287, 14.39], [6.299, 7.664, 21.746], [2.364, 7.714, 15.693], [2.163, 2.421, 21.464], [3.603, 0.782, 19.337], [3.718, 4.044, 19.424], [7.329, 4.425, 15.739], [-0.361, 2.411, 21.266], [4.886, 2.43, 19.107], [7.418, 5.915, 21.454], [2.474, 0.591, 15.874], [4.885, 2.427, 21.265], [6.301, 0.669, 21.746], [2.163, 9.419, 21.453], [9.925, 9.603, 19.097], [4.926, 0.67, 23.213], [7.335, 0.509, 17.633], [4.78, 9.554, 19.142], [7.737, 7.662, 23.274], [9.386, 3.584, 17.305], [7.413, 2.42, 21.459], [2.487, 7.672, 23.271], [8.903, 0.963, 18.854], [3.634, 2.42, 22.85], [0.417, 7.678, 19.454], [1.048, 0.668, 21.746], [5.73, 9.712, 17.321], [2.487, 0.667, 23.272], [0.592, 5.891, 17.39], [-0.364, 9.42, 21.26], [4.928, 7.669, 23.217], [2.127, 0.63, 17.931], [7.529, 4.215, 17.956], [2.486, 4.172, 23.281], [3.636, 5.919, 22.85], [-0.525, 5.751, 19.123], [4.886, 9.414, 21.258], [-0.566, 2.663, 14.561], [3.732, 2.361, 17.356], [6.184, 4.206, 19.633], [-0.357, 5.914, 21.267], [7.918, 0.843, 15.81], [-0.323, 0.664, 23.22], [7.41, 9.416, 21.464], [7.552, 0.242, 12.941], [2.247, 4.276, 17.882], [9.926, 0.513, 14.853], [3.165, 9.169, 17.984], [4.789, 4.009, 15.194], [1.016, 2.285, 17.59], [6.739, 8.582, 12.581], [1.994, 3.941, 15.505], [6.712, 2.316, 14.156], [4.001, 0.994, 12.182], [4.076, 9.526, 15.451], [6.894, 7.619, 17.282], [-0.081, 5.75, 14.499], [3.188, 6.022, 14.519], [3.36, 7.123, 11.691], [6.476, 2.407, 17.761]]}, "run_times": ["melt and quench of 2 cells with the learned potential PET-MAD, 64 runs (160 atoms): 2,418 to 5,605 s each on 4 vCPUs (AMD EPYC, Intel Xeon).", "r²SCAN relaxation, 128 runs (160 atoms): 101 to 1,026 s each on 16 vCPUs (AMD EPYC, Intel Xeon).", "HSE06 single point, 4 runs (160 atoms): 413 to 654 s each on 16 vCPUs (AMD EPYC)."]}